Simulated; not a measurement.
{"formula": "Ag4AuZn10", "space_group": "C2/m", "property": "plasma frequency and Fermi velocity", "method": {"name": "r²SCAN", "program": "The DFT code and BoltzTraP2 26.3.1", "known_error": "In our tests on 28 metals, its plasma frequencies missed the measured ones by 13% in the median and were mostly too high, most of all in the magnets Fe and FeSn, at 1.7 and 2.6 times the measured."}, "notes": ["BoltzTraP2 interpolated the bands from 14674 irreducible k-points. The sums over the Fermi surface are at 300 K, without spin–orbit coupling. The plasma frequency is Drude's, unscreened. All electrons are taken to have one mean free path λ, which isn't calculated. Correlations that make electrons heavier are left out."], "structure": {"cell": {"a": 9.812, "b": 7.488, "c": 7.374, "beta": 116.45}, "sites": [["Ag", "4i", 0.2027, 0, 0.7978], ["Ag", "4i", 0.4032, 0, 0.6048], ["Au", "2a", 0, 0, 0], ["Zn", "4h", 0, 0.1934, 0.5], ["Zn", "8j", 0.1008, 0.3043, 0.901], ["Zn", "8j", 0.2005, 0.1894, 0.3017]], "relaxed_in": "r²SCAN", "starting_structure": "a calculated one from the Alexandria database"}, "values": {"plasma_frequency_eV": 7.63, "rms_fermi_velocity_1e5_m_per_s": 11.4, "resistivity_times_mean_free_path_1e-16_ohm_m2": 10.2, "lowest_plasma_frequency_eV": 7.41, "highest_plasma_frequency_eV": 7.87, "resistivity_times_mean_free_path_along_best_axis_1e-16_ohm_m2": 9.67, "resistivity_times_mean_free_path_along_worst_axis_1e-16_ohm_m2": 10.5}, "ground_state": {"method": "r²SCAN", "program": "dft", "energy_above_hull_meV_per_atom": 84, "magnetic_order": "none"}, "notes_on_the_results": {"notes": ["The plasma frequency is 7.87 eV at 11° from the normal to the ab plane, 7.60 along b and 7.41 at 11° from a, with a root mean square of 7.63. On their own k-mesh, these sums have 0.28 states per eV and atom at the Fermi level.", "The resistivity times λ is 9.67 × 10⁻¹⁶ Ω m² at 10° from the normal to the ab plane, 10.4 along b and 10.5 at 10° from a, with a harmonic mean of 10.2."]}, "run_times": {"this_property": ["r²SCAN single point with band energies, 30 runs (15 atoms, 192 k-points): from 19 s (bands at 93 k-points) to 85 s (bands at 978 k-points) on 16 vCPUs, summing to 22 min.", "BoltzTraP2, band interpolation and Boltzmann transport, 4 runs (15 atoms, 8 bands): from 9 s (93 irreducible k-points) to 24 s (1,738 irreducible k-points) on 4 vCPUs (Intel Xeon), summing to 65 s.", "BoltzTraP2, band interpolation and Boltzmann transport, 2 runs (15 atoms, 8 bands): 63 s (5,132 irreducible k-points) and 12 min (14,674 irreducible k-points) on 32 vCPUs.", "Together these used 13 vCPU-hours."]}}